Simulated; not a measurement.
{"formula": "K3ThF7", "space_group": "Cm", "property": "refractive index and optical absorption", "method": {"name": "r²SCAN by independent particles, moved to HSE06's gap, without excitons, local fields, phonons or spin–orbit coupling", "program": "dft", "known_error": "In our tests on 54 crystals with direct gaps over 1.2 eV, it missed the refractive index measured below the gap by 3% on average, while Abbe numbers were about a quarter too high, and absorption near the edge was often only half the measured."}, "notes": ["The onsets rest on HSE06's gap, which is too narrow in such halides, and leave out excitons, which lower a real edge and so take back part of that error. In our tests on five, that gap lay from 1.5 eV under the measured edge of absorption to 0.3 above it.", "The remaining notes are on the crystal's structure and ground state.", "The gap of a halide in r²SCAN is typically 25 to 35% too narrow, by our tests.", "With spin–orbit coupling a gap in r²SCAN is usually too narrow, so it needn't be nearer the real one than the gap without."], "caution": "Some of these results are doubtful; see the notes after them.", "structure": {"cell": {"a": 8.757, "b": 8.362, "c": 7.212, "beta": 125}, "sites": [["K", "2a", 0, 0, 0], ["K", "4b", 0.0047, 0.2675, 0.5262], ["Th", "2a", 0.4568, 0, 0.99], ["F", "2a", 0.1354, 0, 0.7564], ["F", "2a", 0.3634, 0, 0.2298], ["F", "2a", 0.6478, 0, 0.8678], ["F", "4b", 0.1366, 0.3048, 0.2452], ["F", "4b", 0.3696, 0.2258, 0.7727]], "relaxed_in": "r²SCAN", "starting_structure": "a calculated one from the Alexandria database"}, "values": {"refractive_index_at_long_wavelengths": 1.41, "electronic_permittivity": 1.99, "refractive_index_at_589_nm": 1.42, "birefringence_at_long_wavelengths": 0.006, "birefringence_at_589_nm": 0.006, "abbe_number": 91, "onset_of_direct_absorption_at_1_per_μm_eV": 8.49, "onset_above_band_gap_eV": 0.31, "onset_of_direct_absorption_at_10_per_μm_eV": 9.44, "direct_absorption_at_589_nm_per_μm": 0, "efficiency_of_an_ideal_solar_cell_0.5_μm_thick_by_direct_absorption_percent": 0.0}, "ground_state": {"method": "r²SCAN", "program": "dft", "energy_above_hull_meV_per_atom": 31, "magnetic_order": "none"}, "notes_on_the_results": {"notes": ["Every transition is moved up by 1.32 eV, which makes the least direct gap 8.22 eV, as in HSE06. The band gap in HSE06 is 8.17 eV, and without phonons nothing is absorbed between the two.", "The transition across r²SCAN's least direct gap, at Γ, is weak: its Kane energy 2|p|²/m is 0.29 eV, as a mean over polarisations. That is summed over the 2 transitions within about 0.03 eV of the lowest. The first transition at that point whose mean Kane energy is 1 eV or more lies 0.50 eV higher.", "Some polarisation reaches 1 per μm at 8.37 eV, and at 8.55 eV all of them do, a spread of 0.18 eV. The first polarisation lies at 51° from a and the last along b, 90° apart.", "Up to 15 eV, the mean ε₂, smoothed by 0.1 eV, has peaks of 1.9 at 9.9 eV, 2.0 at 11.5 eV, 1.8 at 13.3 eV and 1.7 at 14.2 eV.", "Spin–orbit coupling, which is left out, narrows the least direct gap by 0.26 eV, and may move the onsets by as much."]}, "run_times": {"this_property": ["HSE06 single point with band energies (11 atoms, 3×3×3 k-mesh, bands at 6 k-points): 18 s on 16 vCPUs (Intel Xeon).", "r²SCAN single point with independent-particle optics (11 atoms, 75 k-points, 105 bands, k·p interpolation between the k-points): 79 s on 4 vCPUs (Intel Xeon).", "r²SCAN single point with independent-particle optics (11 atoms, 75 k-points, 1 k-point for the optics, 43 empty bands): 28 s on 4 vCPUs (Intel Xeon).", "Together these used 12 vCPU-minutes."]}}